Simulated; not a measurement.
{"formula": "Ba2Sr3Ag4", "space_group": "P2_1/c", "property": "plasma frequency and Fermi velocity", "method": {"name": "r²SCAN", "program": "The DFT code and BoltzTraP2 26.3.1", "known_error": "In our tests on 28 metals, its plasma frequencies missed the measured ones by 13% in the median and were mostly too high, most of all in the magnets Fe and FeSn, at 1.7 and 2.6 times the measured."}, "notes": ["BoltzTraP2 interpolated the bands from 1896 irreducible k-points. The sums over the Fermi surface are at 300 K, without spin–orbit coupling. The plasma frequency is Drude's, unscreened. All electrons are taken to have one mean free path λ, which isn't calculated. Correlations that make electrons heavier are left out."], "values": {"plasma_frequency_eV": 2.09, "rms_fermi_velocity_1e5_m_per_s": 3.07, "resistivity_times_mean_free_path_1e-16_ohm_m2": 36.6, "lowest_plasma_frequency_eV": 1.86, "highest_plasma_frequency_eV": 2.22, "resistivity_times_mean_free_path_along_best_axis_1e-16_ohm_m2": 33.0, "resistivity_times_mean_free_path_along_worst_axis_1e-16_ohm_m2": 45.8}, "structure": {"cell": {"a": 8.76, "b": 8.764, "c": 8.733, "beta": 107.37}, "sites": [["Ba", "4e", 0.3004, 0.1768, 0.4163], ["Sr", "2a", 0, 0, 0], ["Sr", "4e", 0.2569, 0.6732, 0.2482], ["Ag", "4e", 0.001, 0.1169, 0.6171], ["Ag", "4e", 0.4158, 0.532, 0.6162]], "relaxed_in": "r²SCAN", "starting_structure": "a calculated one from the Alexandria database"}, "ground_state": {"method": "r²SCAN", "program": "dft", "energy_above_hull_meV_per_atom": 4, "magnetic_order": "none"}, "notes_on_the_results": {"notes": ["The plasma frequency is 2.22 eV at 7° from the normal to the bc plane, 2.17 along b and 1.86 at 7° from c, with a root mean square of 2.09. On their own k-mesh, these sums have 0.63 states per eV and atom at the Fermi level.", "The resistivity times λ is 33.0 × 10⁻¹⁶ Ω m² at 9° from the normal to the bc plane, 33.6 along b and 45.8 at 9° from c, with a harmonic mean of 36.6."]}, "run_times": {"this_property": ["r²SCAN single point with band energies, 10 runs (18 atoms, 72 k-points): from 23 s (bands at 44 k-points) to 2.4 min (bands at 948 k-points) on 16 vCPUs, summing to 12 min.", "BoltzTraP2, band interpolation and Boltzmann transport, 5 runs (18 atoms, 9 bands): from 2 s (44 irreducible k-points) to 18 s (1,896 irreducible k-points) on 4 vCPUs (Intel Xeon), summing to 30 s.", "Together these used 3.4 vCPU-hours."]}}